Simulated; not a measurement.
{"formula": "ScNpCl6", "space_group": "C2/m", "property": "magnetic ground state among collinear orders", "method": {"name": "r²SCAN+rVV10", "program": "dft", "known_error": "On compounds of Ce, Yb and the actinides in our tests, it told rightly whether a magnet has a net moment or is an antiferromagnet in 29 of 41, and gave moments to 30 of 43 that have no magnetic order."}, "notes": ["The moments are spins alone, and a site's is that within a sphere whose radius is about 0.4 of its atom's shortest bond.", "The values with spin–orbit coupling rest on a further run, with no atom moved and the spins started along c. All the others leave it out. A small change in an actinide's spin doesn't show that the coupling matters little.", "A partly filled 5f shell has several states in r²SCAN, and a calculation can end in one that is up to 0.1 eV per atom above the lowest, with another gap and another ranking of the magnetic orders.", "The moments on neptunium are the spins alone, without the orbital moment, which opposes the spin and is usually as large or larger. The real moments on neptunium, and their order, may be quite different, or they may vanish.", "r²SCAN puts the filled 5f levels of neptunium too high and the empty ones too low, so the real gap may be much wider than r²SCAN's, as it was by 1.5 to 2 eV in our tests of three dioxides.", "With spin–orbit coupling a gap in r²SCAN+rVV10 is usually too narrow, so it needn't be nearer the real one than the gap without."], "caution": "Some of these results are doubtful; see the notes after them.", "values": {"magnetic_order": "ferromagnetic", "kind_of_order_is_decided_in_this_method": false, "net_moment_μB_per_formula_unit": 4.0, "magnetisation_T": 0.21, "site_moments_μB": {"Np": 3.67}, "with_spin_orbit": {"sizes_of_spin_moments_μB": {"Np": 3.53}, "net_spin_moment_μB_per_formula_unit": 3.88}, "without_it_on_the_same_k_points": {"sizes_of_spin_moments_μB": {"Np": 3.67}, "net_spin_moment_μB_per_formula_unit": 4.0}, "list_of_orders": [{"order": "spins opposed in half of the Np–Np pairs at 6.31 Å and all at 6.45 Å", "energy_meV_per_magnetic_atom": -0.9}, {"order": "spins opposed in half of the Np–Np pairs at 6.31 Å and none at 6.45 Å", "energy_meV_per_magnetic_atom": -0.9}, {"order": "spins opposed in all of the Np–Np pairs at 6.31 Å and all at 6.45 Å", "energy_meV_per_magnetic_atom": -0.8}, {"order": "spins opposed in all of the Np–Np pairs at 6.31 Å and none at 6.45 Å", "energy_meV_per_magnetic_atom": -0.7}, {"order": "parallel spins", "energy_meV_per_magnetic_atom": 0}]}, "structure": {"cell": {"a": 6.585, "b": 10.761, "c": 6.449, "beta": 106.12}, "sites": [["Sc", "2a", 0, 0, 0], ["Np", "2d", 0, 0.5, 0.5], ["Cl", "4i", 0.2492, 0, 0.7725], ["Cl", "8j", 0.2188, 0.1611, 0.2377]], "relaxed_in": "r²SCAN+rVV10", "starting_structure": "a calculated one from the Alexandria database"}, "ground_state": {"method": "r²SCAN+rVV10", "program": "dft", "energy_above_hull_meV_per_atom": 87}, "notes_on_the_results": {"notes": ["By their coarse meshes of k-points, the list's energies can be several meV off.", "The lowest orders that were compared lie within 1 meV per magnetic atom of each other, so in this method the crystal would order only below about 10 K, if at all, unless other pairs of spins couple more strongly.", "The magnetic order is undecided, since the lowest states are too close to rank with confidence. One of them has opposed spins and no net moment, and the values are for another.", "This is the lowest state found from ten collinear starts. The list's distances and energies, per Np, are from rougher runs with fewer k-points, on the structure relaxed from parallel spins. With the full k-points, and relaxed only where that promised a gain, the best other state lies 0.1 meV per Np higher. The gap depends on the order: in r²SCAN+rVV10 and on the same k-points, another state, with opposed spins and no net moment, has a gap that is 0.10 eV wider. In the rougher runs, an opposed order at −0.8 meV per Np has a gap in r²SCAN+rVV10 that is 0.15 eV wider than parallel spins'. The list leaves out further states, from −0.5 up."]}}